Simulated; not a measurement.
{"what": "The passage of one Nb atom through monolayer InSe with no defect.", "series": ["Metals through monolayer InSe with no defect (the metal changes)", "Nb through openings in monolayer InSe (the opening changes)", "Nb through sheets with no defect (the sheet changes)"], "method": "Plane-wave PAW DFT in our DFT code, with a smooth cutoff about 450 eV, Gaussian smearing of 0.01 eV, a dipole correction and a search for lower electronic states at each minimum and top. Structures, and every value that names no other method, are from r²SCAN+rVV10 on Γ alone, at its own lattice constant. The values of HSE06+rVV10, rev-vdW-DF2, RPBE are single points at those structures, and not their own minima or saddles. HSE06's rVV10 has our DFT code's own fitted damping. RPBE has no dispersion. Each value under energies includes the change that r²SCAN+rVV10 gave on a Γ-centred 3×3 k-mesh. The periodic cell is neutral, with one guest, and the sheet free-standing, with no substrate, metal film or field. Energies are static, with no zero-point or thermal terms, and with collinear spin and no spin–orbit coupling.", "search": "The learned potential PET-MAD-S 1.6 proposed the structures: it dropped the atom on up to ten spots of each face (or of one, where they're alike) and put it at 16 random places in the sheet, all within 2.9 Å of the cell's middle, and relaxed 5 ways through, of which 2 had their minima relaxed in DFT. The minima and tops given here were then relaxed in r²SCAN+rVV10, with every atom free and the cell fixed, the tops by a climbing elastic band. The atom was also dropped on any of the usual sites that those lacked in r²SCAN+rVV10 itself. The path is the lowest over all those hops, which may be joined through copies by symmetry. Hops that looked far lower than the highest weren't climbed. No search was made for a path on which one of the sheet's atoms goes on in the guest's place, so a lower route may exist. Bands were split at their relaxed dips, which then count as stops.", "lab_check": "The barriers are unchecked, as we found no measured one for a metal's passage through a known opening. Against related measurements, mostly on supported sheets or bulk crystals, r²SCAN+rVV10 missed two of our marks. Taking a top under the free atom's energy plus 0.3 eV as passable, it gave 4 of 5 reported outcomes (3 of them inferred with DFT's help), but not the only one that was blocked, Au at bilayer silica. For K on graphene it gave a binding 46% (0.46 eV) stronger, and a height just over 7% lower, than those on graphite, against marks of 25% and 7%. It met our marks on 6 bond lengths in graphene's holes (1.2% off on average; 4 are EXAFS fits of N-doped carbon powders) and on adatoms' sites and magnetism (5 of 6 right, but not Co's site).", "known_errors": "The search can miss a lower path or minimum. A second one, with other random starts and twice the effort, moved 5 of 58 random cases' barriers by over 0.1 eV: one down by 0.4 eV (53%), and four up by 8 to 14%. Another learned potential led DFT to a barrier over 0.1 eV lower in 2 of 27 (by 4 to 5%), and to such a deeper minimum in 1 of 28 (by 7% of its binding). Cells about twice as large moved 10 barriers by 0.05 eV on average (1.5% of their mean, but 45% of the smallest), and their binding energies by up to 7%, though the cases that depend most on the k-mesh weren't among them. In 4 cases VASP, on the same structures, differed by up to 0.02 eV in the barrier (at most 8%) and up to 0.13 eV in the binding energy (29% of that one).", "definitions": "A minimum counts if the guest has pulled none of the sheet's atoms from its place, or else only where no other was found. A landing is the lowest such one that an atom dropped from that side relaxed into, which can lie within the sheet, or at which the proposed paths stopped at over 3.2 Å from the middle on that side, if the way from there has the same top. A barrier is the path's top over that landing, so it leaves out the energy to get away again afterwards. The binding energy is the free atom's and the empty sheet's, less that of the deepest minimum that counts, which needn't lie on the path. A height is over the sheet's middle plane, as that lies about the atom. The solid metal is bcc Nb. An atom is out of its place if it has lost over half of its bonds or, except at a landing, if the guest has taken its site. Such exchanges weren't searched for, and can lie much deeper. Where the atom slides on from such a landing, over humps of under 0.1 eV, to a minimum that still lies over 0.2 Å on its side, that is the landing instead.", "empty_sheet": {"cell": "In32Se32", "unstrained_lattice_constant_A": 4.007, "faces_are_alike": true, "widest_straight_channel_radius_to_the_nuclei_A": 2.31, "cell_moment_muB": {"r²SCAN+rVV10": 0.0, "HSE06+rVV10": 0.0, "rev-vdW-DF2": 0.0, "RPBE": 0.0}, "highest_filled_and_lowest_empty_level_from_the_upper_vacuum_eV": {"r²SCAN+rVV10": [-6.32, -4.19], "HSE06+rVV10": [-6.59, -4.11]}}, "free_atom_moment_muB": {"r²SCAN+rVV10": 5.0, "HSE06+rVV10": 5.0, "rev-vdW-DF2": 5.0, "RPBE": 5.0}, "outcome": "From above the atom can stop at a height of 3.7 Å, but a way that never rises more than 0.1 eV above that leads on to a minimum that is 0.29 eV lower, in r²SCAN+rVV10 on the coarser k-mesh. So that minimum is taken as the landing. A trap lies on the path, out of which the atom has to climb about 1.0 eV in r²SCAN+rVV10, more than the barrier from above. The highest hop stays outside the sheet, on one face, so the crossing itself is easier than the barrier. A negative barrier means that those single points put the top's structure under the landing's, so that they show no barrier at that structure.", "energies": {"barrier_from_above_eV": {"r²SCAN+rVV10": 0.11, "HSE06+rVV10": 0.17, "rev-vdW-DF2": -0.03, "RPBE": -0.05}, "binding_energy_eV": {"r²SCAN+rVV10": 3.48, "HSE06+rVV10": 3.7, "rev-vdW-DF2": 3.9, "RPBE": 3.07}, "top_over_the_free_atom_eV": {"r²SCAN+rVV10": -2.56, "HSE06+rVV10": -2.46, "rev-vdW-DF2": -3.53, "RPBE": -2.77}, "top_over_the_deepest_minimum_eV": {"r²SCAN+rVV10": 0.92, "HSE06+rVV10": 1.24, "rev-vdW-DF2": 0.37, "RPBE": 0.3}, "deepest_minimum_over_the_solid_metal_eV": {"r²SCAN+rVV10": 3.29}, "top_over_the_solid_metal_eV": {"r²SCAN+rVV10": 4.21}}, "agreement": {"barrier_from_above": "The 4 functionals span 0.22 eV (200% of r²SCAN+rVV10's value), and differ in sign.", "binding_energy": "The 4 functionals span 0.83 eV (24% of r²SCAN+rVV10's value), and agree on the sign.", "top_over_the_free_atom": "The 4 functionals span 1.07 eV (42% of r²SCAN+rVV10's value), and agree on the sign."}, "landing_from_above": {"height_A": 3.29, "nearest_neighbours_A": {"Se": [2.41, 2.46, 2.52], "In": [2.73]}, "guest_hirshfeld_moment_muB": 0.89, "guest_bader_charge_e": 1.24, "sheet_bonds_opened": ["In–Se from 2.64 to 3.96 Å", "In–Se from 2.64 to 3.71 Å", "In–Se from 2.64 to 3.48 Å"], "largest_move_of_a_sheet_atom_A": 1.01, "cell_moment_muB": {"r²SCAN+rVV10": 1.0, "HSE06+rVV10": 1.0, "rev-vdW-DF2": 1.0, "RPBE": 1.0}, "highest_filled_and_lowest_empty_level_from_the_upper_vacuum_eV": {"r²SCAN+rVV10": [-5.14, -4.44], "HSE06+rVV10": [-5.35, -4.24]}}, "deepest_minimum": {"height_A": -0.0, "nearest_neighbours_A": {"In": [2.73, 2.73, 2.96, 2.96, 2.97, 2.97], "Se": [2.84, 2.84]}, "guest_hirshfeld_moment_muB": 2.07, "guest_bader_charge_e": 0.58, "sheet_bonds_opened": ["In–In from 2.79 to 3.35 Å"], "largest_move_of_a_sheet_atom_A": 0.34, "cell_moment_muB": {"r²SCAN+rVV10": 3.0, "HSE06+rVV10": 3.0, "rev-vdW-DF2": 3.0, "RPBE": 3.0}, "highest_filled_and_lowest_empty_level_from_the_upper_vacuum_eV": {"r²SCAN+rVV10": [-5.2, -4.21], "HSE06+rVV10": [-5.41, -4.13]}}, "top_of_the_path": {"height_A": 3.2, "nearest_neighbours_A": {"Se": [2.43, 2.44, 2.47], "In": [2.77, 2.96]}, "guest_hirshfeld_moment_muB": 0.55, "guest_bader_charge_e": 1.22, "sheet_bonds_opened": ["In–Se from 2.64 to 4.02 Å", "In–Se from 2.64 to 3.62 Å", "In–Se from 2.64 to 3.61 Å"], "largest_move_of_a_sheet_atom_A": 0.99, "cell_moment_muB": {"r²SCAN+rVV10": 1.0, "HSE06+rVV10": 1.0, "rev-vdW-DF2": 1.0, "RPBE": 1.0}, "highest_filled_and_lowest_empty_level_from_the_upper_vacuum_eV": {"r²SCAN+rVV10": [-5.12, -4.6], "HSE06+rVV10": [-5.3, -4.4]}, "energy_of_bending_the_sheet_alone_eV": 5.31}, "lower_minimum_with_an_atom_of_the_sheet_out_of_its_place": {"under_the_deepest_that_counts_eV": 0.15, "height_A": 2.97, "from_the_axis_A": 1.04, "nearest_neighbours_A": {"Se": [2.29, 2.76, 2.76], "In": [2.79, 2.79, 3.09]}, "sheet_bonds_opened": ["In–Se from 2.64 to 4.19 Å", "In–Se from 2.64 to 3.16 Å", "In–Se from 2.64 to 4.19 Å"]}, "path": {"about": "From above to below, in r²SCAN+rVV10, without the finer mesh. Energies count from the landing from above, and the images' include the smearing's entropy.", "steps": [{"minimum_eV": 0.0, "height_A": 3.29, "nearest_neighbours_A": {"Se": [2.41, 2.46, 2.52], "In": [2.73]}}, {"hop": "climbed", "top_eV": 0.1, "images_height_A": [3.29, 3.2, 3.05, 2.98, 2.97], "images_eV": [0.0, 0.1, -0.59, -0.64, -0.85], "images_cell_moment_muB": [1.0, 1.0, 1.0, 1.0, 1.0]}, {"minimum_eV": -0.85, "height_A": 2.97, "nearest_neighbours_A": {"Se": [2.29, 2.76, 2.76], "In": [2.79, 2.79, 3.09]}}, {"hop": "climbed", "top_eV": -0.06, "images_height_A": [2.97, 2.95, 2.8, 2.44, 1.87], "images_eV": [-0.85, -0.82, -0.48, -0.06, -0.22], "images_cell_moment_muB": [1.0, 1.0, 1.0, 1.0, 1.0]}, {"minimum_eV": -0.22, "height_A": 1.87, "nearest_neighbours_A": {"Se": [2.38, 2.7, 2.79], "In": [2.64, 2.78, 3.01]}}, {"hop": "climbed", "top_eV": 0.04, "images_height_A": [1.85, 1.7, 1.43, 1.1, 0.9, 0.88], "images_eV": [-0.19, 0.04, -0.04, -0.09, -0.43, -0.43], "images_cell_moment_muB": [1.0, 1.0, 3.0, 3.0, 1.0, 1.0]}, {"minimum_eV": -0.43, "height_A": 0.88, "nearest_neighbours_A": {"In": [2.72, 2.72, 2.79, 2.94, 2.94, 3.18], "Se": [2.88, 2.88, 3.03]}}, {"hop": "climbed", "top_eV": 0.02, "images_height_A": [0.88, 0.69, 0.29], "images_eV": [-0.43, 0.02, -0.34], "images_cell_moment_muB": [1.0, 1.0, 1.0]}, {"minimum_eV": -0.34, "height_A": 0.29, "nearest_neighbours_A": {"In": [2.7, 2.8, 2.84, 2.94, 2.99, 3.02], "Se": [2.82, 2.87, 2.98]}}, {"hop": "climbed", "top_eV": 0.0, "images_height_A": [0.29, 0.22, 0.14, 0.11, -0.29], "images_eV": [-0.34, -0.11, 0.0, -0.13, -0.34], "images_cell_moment_muB": [1.0, 1.0, 1.0, 1.0, 1.0]}, {"minimum_eV": -0.34, "height_A": -0.29, "nearest_neighbours_A": {"In": [2.7, 2.81, 2.84, 2.94, 2.99, 3.01], "Se": [2.82, 2.87, 2.98]}}, {"hop": "climbed", "top_eV": 0.02, "images_height_A": [-0.29, -0.44, -0.69, -0.91, -0.88], "images_eV": [-0.34, -0.06, 0.02, -0.4, -0.43], "images_cell_moment_muB": [1.0, 1.0, 1.0, 1.0, 1.0]}, {"minimum_eV": -0.43, "height_A": -0.88, "nearest_neighbours_A": {"In": [2.72, 2.72, 2.79, 2.94, 2.94, 3.18], "Se": [2.88, 2.88, 3.03]}}, {"hop": "a copy of another by symmetry", "top_eV": 0.04, "images_height_A": [-0.88, -0.9, -1.1, -1.43, -1.7, -1.85], "images_eV": [-0.43, -0.43, -0.09, -0.04, 0.04, -0.19], "images_cell_moment_muB": [1.0, 1.0, 3.0, 3.0, 1.0, 1.0]}, {"minimum_eV": -0.22, "height_A": -1.87, "nearest_neighbours_A": {"Se": [2.38, 2.7, 2.79], "In": [2.64, 2.78, 3.01]}}, {"hop": "climbed", "top_eV": -0.06, "images_height_A": [-1.87, -2.44, -2.77, -2.92, -2.97], "images_eV": [-0.22, -0.06, -0.41, -0.74, -0.85], "images_cell_moment_muB": [1.0, 1.0, 1.0, 1.0, 1.0]}, {"minimum_eV": -0.85, "height_A": -2.97, "nearest_neighbours_A": {"Se": [2.29, 2.76, 2.76], "In": [2.79, 2.79, 3.09]}}, {"hop": "climbed", "top_eV": 0.1, "images_height_A": [-2.97, -2.98, -3.04, -3.19, -3.29], "images_eV": [-0.85, -0.64, -0.51, 0.1, 0.0], "images_cell_moment_muB": [1.0, 1.0, 1.0, 1.0, 1.0]}, {"minimum_eV": 0.0, "height_A": -3.29, "nearest_neighbours_A": {"Se": [2.41, 2.46, 2.52], "In": [2.73]}}]}, "structures": {"about": "Cartesian positions in Å, from r²SCAN+rVV10, of the guest and of 24 of the sheet's atoms about its way.", "cell": [[16.03, 0.0, 0.0], [-8.015, 13.882, 0.0], [0.0, 0.0, 19.0]], "empty": ["In 0.00 2.31 1.39", "In 0.00 2.31 -1.39", "Se 2.00 1.16 2.67", "Se 2.00 1.16 -2.67", "Se 0.00 4.63 2.67", "Se 0.00 4.63 -2.67", "In 2.00 -1.16 1.39", "In 2.00 -1.16 -1.39", "Se 4.01 -2.31 2.67", "Se 4.01 -2.31 -2.67", "In 4.01 2.31 1.39", "In 4.01 2.31 -1.39", "Se -4.01 -2.31 2.67", "Se -4.01 -2.31 -2.67", "In -4.01 2.31 1.39", "In -4.01 2.31 -1.39", "Se -2.00 1.16 2.67", "Se -2.00 1.16 -2.67", "In 0.00 -4.63 1.39", "In 0.00 -4.63 -1.39", "In -2.00 -1.16 1.39", "In -2.00 -1.16 -1.39", "Se 0.00 -2.31 2.67", "Se 0.00 -2.31 -2.67"], "landing_from_above": ["Nb -0.61 -0.34 3.41", "In 1.00 2.42 1.39", "In -0.02 2.22 -1.23", "Se 1.62 0.69 3.47", "Se 2.04 1.14 -2.57", "Se 0.11 4.59 2.68", "Se 0.03 4.55 -2.56", "In 1.96 -1.27 1.62", "In 1.98 -1.09 -1.22", "Se 4.08 -2.38 2.71", "Se 3.93 -2.32 -2.53", "In 3.86 2.55 1.17", "In 4.18 2.41 -1.58", "Se -3.91 -2.21 2.52", "Se -4.10 -2.34 -2.86", "In -4.12 2.29 1.42", "In -3.97 2.28 -1.39", "Se -2.35 1.32 3.19", "Se -1.99 1.22 -2.75", "In -0.01 -4.67 1.40", "In 0.01 -4.57 -1.40", "In -1.94 -0.99 1.11", "In -2.11 -1.15 -1.64", "Se 0.23 -2.71 3.22", "Se 0.07 -2.26 -2.65"], "deepest_minimum": ["Nb 2.30 1.33 0.00", "In -0.08 2.33 1.46", "In -0.08 2.33 -1.46", "Se 1.85 1.07 2.79", "Se 1.85 1.07 -2.79", "Se 0.00 4.65 2.67", "Se 0.00 4.65 -2.67", "In 1.97 -1.23 1.46", "In 1.97 -1.23 -1.46", "Se 4.03 -2.32 2.67", "Se 4.03 -2.32 -2.67", "In 4.17 2.41 1.68", "In 4.17 2.40 -1.68", "Se -4.02 -2.32 2.68", "Se -4.02 -2.32 -2.68", "In -4.04 2.33 1.39", "In -4.04 2.33 -1.39", "Se -2.07 1.15 2.68", "Se -2.07 1.15 -2.68", "In 0.00 -4.67 1.39", "In 0.00 -4.67 -1.39", "In -2.02 -1.17 1.39", "In -2.02 -1.17 -1.39", "Se -0.04 -2.37 2.68", "Se -0.04 -2.37 -2.68"], "top_of_the_path": ["Nb -0.39 -0.38 3.34", "In 0.95 2.38 1.35", "In 0.01 2.23 -1.32", "Se 1.66 0.89 3.56", "Se 2.05 1.16 -2.65", "Se 0.12 4.57 2.63", "Se 0.03 4.58 -2.57", "In 1.84 -1.18 1.57", "In 2.01 -1.06 -1.28", "Se 3.98 -2.32 2.66", "Se 3.94 -2.32 -2.58", "In 3.84 2.48 1.15", "In 4.18 2.42 -1.61", "Se -3.92 -2.23 2.49", "Se -4.09 -2.33 -2.84", "In -4.01 2.20 1.43", "In -3.95 2.30 -1.39", "Se -2.35 1.12 3.26", "Se -1.98 1.26 -2.80", "In 0.01 -4.72 1.50", "In 0.00 -4.53 -1.31", "In -1.98 -0.90 1.13", "In -2.13 -1.08 -1.62", "Se 0.18 -2.76 3.37", "Se 0.03 -2.25 -2.61"]}, "run_times": ["relaxation with r²SCAN+rVV10 in our DFT code (4 atoms): 9 s on 8 vCPUs (AMD EPYC).", "starting structures, relaxed by the learned potential PET-MAD-S 1.6 (64 atoms): 29 s on 4 vCPUs (AMD EPYC).", "r²SCAN+rVV10 relaxations in our DFT code, with searches for lower electronic states, 14 runs (64 to 65 atoms): 48 to 2,219 s each on 16 vCPUs (AMD EPYC, AMD EPYC 9755, Intel Xeon).", "a search for resting places and paths, by the learned potential PET-MAD-S 1.6 (65 atoms): 959 s on 8 vCPUs (AMD EPYC).", "r²SCAN+rVV10 climbing elastic band in our DFT code, with a search for lower electronic states at its top, 13 runs (65 atoms): 588 to 5,825 s each on 16 vCPUs (AMD EPYC, Intel Xeon).", "single points in our DFT code, with searches for lower electronic states, by r²SCAN+rVV10, rev-vdW-DF2, RPBE, 5 runs (1 to 65 atoms): 61 to 711 s each on 16 vCPUs (AMD EPYC, AMD EPYC 9755, Intel Xeon, Intel Xeon 6975P-C).", "HSE06+rVV10 single point in our DFT code, started from r²SCAN+rVV10's, with searches for lower electronic states, 3 runs (65 atoms): 32 to 38 s each on one H100.", "single points in our DFT code, with searches for lower electronic states, by r²SCAN+rVV10 (64 atoms): 205 s on 16 vCPUs (Intel Xeon 6975P-C).", "HSE06+rVV10 single point in our DFT code, started from r²SCAN+rVV10's, with searches for lower electronic states, 2 runs (1 to 64 atoms): 25 to 27 s each on one H200.", "r²SCAN+rVV10 relaxation of the solid metal in our DFT code (1 atoms): 9 s on 8 vCPUs (AMD EPYC)."]}